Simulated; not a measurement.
{"formula": "MgRu2Sn2", "space_group": "P4/mbm", "property": "optical response and colour of a metal", "method": {"name": "r²SCAN", "program": "dft", "known_error": "In our tests on 21 metals, its reflectance near 633 nm missed the measured one by 4 percentage points in the median, but by 19 to 28 in copper, TiN and AuAl₂, and in an earlier test by 38 in VN."}, "notes": ["The spectrum is that of independent particles, without local fields or spin–orbit coupling. The free electrons' damping isn't calculated, but taken as 0.1 eV. The transitions between bands are smeared by 0.1 eV, and their lifetimes, which would smooth peaks and dips, are left out.", "A reflectance is a flat surface's at normal incidence, and the colour is that of its mirror reflection in daylight. They and ε are means over polarisations. The film is free-standing and has that mean ε, and the sunlight is AM1.5G. The sphere is far smaller than the wavelength, and a value for a range is a mean over photon energy.", "The lowest plasmon is taken as the first energy at which ε₁ rises through zero with an ε₂ under 2, or under 5 if that zero is sharp. The strongest peak of energy loss can lie far higher."], "structure": {"cell": {"a": 7.453, "c": 3.208}, "sites": [["Mg", "2a", 0, 0, 0], ["Ru", "4g", 0.1437, 0.6437, 0], ["Sn", "4h", 0.3463, 0.8463, 0.5]], "relaxed_in": "r²SCAN", "starting_structure": "a calculated one from the Alexandria database"}, "values": {"unscreened_plasma_energy_of_free_electrons_eV": 3.78, "least_unscreened_plasma_energy_over_polarisations_eV": 3.52, "polarisation_of_plasmon_and_onset": "along c", "lowest_plasmon_eV": 1.0, "interband_onset_eV": null, "width_of_clear_window_above_plasmon_eV": 0.0, "reflectance_percent": {"450 nm": 37, "550 nm": 48, "633 nm": 50, "650 nm": 50}, "permittivity_at_633_nm": {"ε1": 2.3, "ε2": 14}, "interband_ε2": {"0.5 eV": 24, "0.75 eV": 26, "1 eV": 24, "1.25 eV": 22, "1.5 eV": 19, "2 eV": 14, "3 eV": 9.6, "5 eV": 14}, "colour_CIELAB": {"L*": 74, "a*": -1, "b*": 10, "C*": 10}, "sunlight_absorbed_by_an_opaque_piece_percent": 50, "daylight_through_a_10_nm_film_percent": 33, "width_of_hyperbolic_range_eV": 0.0, "absorption_of_a_small_sphere_in_water_um2_per_um3": {"400 to 700 nm": 17, "700 to 1350 nm": 5.7}, "mean_interband_ε2_from_800_to_2500_nm": 23}, "ground_state": {"method": "r²SCAN", "program": "dft", "energy_above_hull_meV_per_atom": 52, "magnetic_order": "none"}, "notes_on_the_results": {"notes": ["The free electrons' plasma energy is 3.78 eV (3.5 across c and 4.3 along c). The plasmon is given for light polarised along c, where the crystal conducts best. With the transitions between bands, the lowest plasmon lies at 1.00 eV, where that polarisation's ε₁ rises through zero and ε₂, with the free electrons' part, is 3.9. With such a loss a zero counts only if its width is under a fifth of its energy, and this one's width is 0.19 eV, which depends on the assumed damping. By axis, the lowest plasmons are: none under 8 eV (a zero at 0.60 eV is too damped) across c and 1.00 eV along c.", "Up to 8 eV, the mean ε₂ of the transitions between bands has a local peak of 15 at 5.5 eV. For light polarised along c, the ε₂ of the transitions between bands is already over 1 at 0.3 eV, the lowest energy that is looked at, so no onset is given. It is over 1 at the plasmon, so no clear window, in which it would stay under 1, opens there.", "At 633 nm, by axis, ε is −3.4 + 16i across c and 14 + 10i along c. Depending on the polarisation, it reflects 55% across c and 39% along c, a contrast of 16 points.", "Between 0.5 and 5 eV, a small sphere of it in water absorbs with its most prominent peak at 0.93 eV, where its cross-section for each volume is 9.3 μm² per μm³ and ε is −3.2 + 4.3i for the polarisation that absorbs most. By 5 eV that cross-section has risen further, to 32. The sphere's plasmon needs ε₁ near −3.5 and a small ε₂.", "From 1.34 eV to 2.39 eV, ε₁ is negative for one polarisation and positive for another, and that is the widest of several such stretches. But to count as hyperbolic it has to be larger in size than ε₂ in both, and no such range is 0.05 eV wide. Within that stretch it comes nearest at 1.88 eV, where ε is −4.0 + 18i across c and 13 + 9.8i along c."]}, "run_times": {"this_property": ["r²SCAN single point with independent-particle optics (10 atoms, 350 k-points, 175-point k-mesh for the optics, 146 bands, k·p interpolation between the k-points): 87 s on 4 vCPUs (AMD EPYC)."]}}